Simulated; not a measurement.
{"formula": "Sr4VMoO8", "space_group": "C2/m", "property": "band gap", "method": {"name": "HSE06, without phonons or spin–orbit coupling", "program": "dft", "known_error": "In our tests on 44 magnetic insulators of 3d metals, HSE06 missed the measured gap, mostly an edge of absorption, by 0.7 eV on average, and was usually too wide."}, "notes": ["Whether the gap is direct is judged in the zone of the magnetic cell, which is twice as large as the crystal's primitive cell and folds its bands.", "An atomic sphere holds only a third to three quarters of a 4d or 5d ion's spin.", "The remaining notes are on the crystal's structure and ground state.", "The gap in r²SCAN+U may be too narrow, but a U on Mo or W can also open a gap in a crystal that is really a metal.", "r²SCAN+U can choose the wrong magnetic order, or give one to a crystal that really has none.", "With a U, an order of the d orbitals can distort a crystal far more than it really does."], "caution": "Some of these results are doubtful; see the notes after them.", "values": {"band_gap_eV": 1.8, "gap_type": "direct", "least_direct_gap_eV": 1.8, "sizes_of_the_largest_moments_within_atomic_spheres_μB": {"V": 1.35, "Mo": 0.52}}, "structure": {"cell": {"a": 5.515, "b": 12.696, "c": 5.512, "beta": 90.8}, "sites": [["Sr", "4g", 0, 0.3521, 0], ["Sr", "4h", 0, 0.1458, 0.5], ["V", "2a", 0, 0, 0], ["Mo", "2d", 0, 0.5, 0.5], ["O", "4g", 0, 0.1592, 0], ["O", "4h", 0, 0.3385, 0.5], ["O", "4i", 0.246, 0, 0.7527], ["O", "4i", 0.2563, 0, 0.2554]], "relaxed_in": "r²SCAN+U (U = 1 eV on V and 2.7 eV on Mo)", "starting_structure": "a guess, made by putting other elements into another crystal's structure, and relaxing or resizing it with learned potentials"}, "ground_state": {"method": "r²SCAN+U", "program": "dft", "energy_above_hull_meV_per_atom": 0, "band_gap_eV": 0.86, "magnetic_order": "antiferromagnetic"}, "notes_on_the_results": {"notes": ["Those differ slightly, which adds to the error of any difference between the runs, and can by itself fail a check.", "HSE06's result is from a start with the d or f orbitals filled another way.", "From the usual start a spin shrank or turned over, and the run ended 1 meV per atom higher, with no atom moved.", "HSE06 can hold up moments and open a false gap in a compound of a 4d or 5d metal that is really a metal, as many ruthenates and molybdates are.", "The remaining notes are on the crystal's structure and ground state.", "The crystal's relaxation began in space group Cmmm with 14 atoms in the primitive cell, and didn't keep that symmetry.", "The lowest calculated mixture of competing phases rests on the fitted energy of Mo, with which that metal's compounds are usually off by 0.1 eV for each of its atoms, and seldom by over 0.3. Alloys and other metal-rich compounds of Mo are left out in r²SCAN+U, and one of them might lower the mixture."]}, "run_times": {"this_property": ["HSE06 single point with band energies (28 atoms, 18 k-points, bands at 7 k-points, spin-polarised): 10 min on 16 vCPUs (AMD EPYC).", "PBEsol+U single point, 2 runs (28 atoms, 12 k-points, spin-polarised): 16 to 18 s each on 4 vCPUs (AMD EPYC).", "PBEsol+U search for the lowest filling of the orbitals (28 atoms, 12 k-points, spin-polarised, light settings): 2.0 min on 4 vCPUs (AMD EPYC).", "HSE06 single point with band energies (28 atoms, 18 k-points, bands at 7 k-points, spin-polarised): 67 s on 16 vCPUs (AMD EPYC).", "Together these used 3.2 vCPU-hours."]}}